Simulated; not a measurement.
{"formula": "Mg3Sb2", "space_group": "P-3m1", "property": "electric field gradients and quadrupole couplings", "method": {"name": "r²SCAN+rVV10", "program": "dft", "known_error": "In our tests on 74 crystals, 83 quadrupole couplings of various elements lay typically 10% from the measured ones, and within 25% four times in five, though small ones can be far off."}, "notes": ["The gradients are for atoms at rest. Vzz is the tensor's principal value of largest size. A coupling is the size of eQVzz/h, for the isotope's tabulated quadrupole moment Q (Stone, IAEA, INDC(NDS)-0833, 2021). A site's number counts its element's sites in the structure's order.", "Spin–orbit coupling is left out, which can move the gradients at and beside Sb. In our tests it moved some heavy elements' by next to nothing, and Bi's in Bi₂Se₃ by over half.", "The remaining notes are on the crystal's structure and ground state.", "A real form can lie above another if it is made at high pressure or temperature. DFT can also misrank two forms, as r²SCAN puts rutile above anatase, and hcp Co above bcc.", "Without spin–orbit coupling, a narrow gap in r²SCAN+rVV10 of a compound of Sb, Te, Hg or Tl can be too wide as well as too narrow.", "With spin–orbit coupling a gap in r²SCAN+rVV10 is usually too narrow, so it needn't be nearer the real one than the gap without."], "caution": "The crystal's structure or ground state is in some doubt; see the notes after the results.", "values": {"sites": {"Mg1": {"Vzz_1e21_V_per_m2": 0.118, "asymmetry": 0.0, "isotope": "25Mg", "quadrupole_coupling_size_MHz": 0.57, "highest_NQR_line_MHz": 0.171}, "Mg2": {"Vzz_1e21_V_per_m2": 0.102, "asymmetry": 0.0, "isotope": "25Mg", "quadrupole_coupling_size_MHz": 0.492, "highest_NQR_line_MHz": 0.148}, "Sb": {"Vzz_1e21_V_per_m2": 3.16, "asymmetry": 0.0, "Vzz_axis": "along c (towards a neighbouring Mg)", "isotope": "121Sb", "quadrupole_coupling_size_MHz": 41.5, "highest_NQR_line_MHz": 12.4}}}, "structure": {"cell": {"a": 4.554, "c": 7.216}, "sites": [["Mg", "1a", 0, 0, 0], ["Mg", "2d", "1/3", "2/3", 0.3666], ["Sb", "2d", "1/3", "2/3", 0.7721]], "relaxed_in": "r²SCAN+rVV10", "starting_structure": "a measured one from the Crystallography Open Database"}, "ground_state": {"method": "r²SCAN+rVV10", "program": "dft", "energy_above_hull_meV_per_atom": 7, "magnetic_order": "none"}, "notes_on_the_results": {"notes": ["By Löwdin's projections, Sb's p orbital along the axis of Vzz holds 1.62 electrons, and the two across it 1.67 each on average. These counts move charge from anions to cations, so they compare only between sites with like neighbours, and to about 0.03 electron. So small an imbalance says little about the gradient.", "The remaining notes are on the crystal's structure and ground state.", "The crystal lies 7 meV per atom above another structure of this formula, one from the Materials Project in space group Ia-3."]}, "run_times": {"this_property": ["r²SCAN+rVV10 single point with electric field gradients (5 atoms, 320 k-points): 5 s on 4 vCPUs (AMD EPYC).", "r²SCAN+rVV10 single point (5 atoms, 320 k-points): 5 s on 4 vCPUs (AMD EPYC).", "Together these used 40 vCPU-seconds."]}}